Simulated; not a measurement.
{"formula": "SrHgAs2O7", "space_group": "P-1", "property": "infrared spectrum", "method": {"name": "r²SCAN, from the harmonic vibrations at Γ and the Born charges", "program": "dft", "known_error": "In our tests of r²SCAN on 200 measured infrared and Raman lines of 41 crystals, half of the frequencies were within 1.6% and nine in ten within 7%, soft ones worst, but no intensity was compared with a measurement."}, "notes": ["By symmetry, the optical modes are 33Ag, seen in Raman spectra alone; and 30Au, seen in infrared spectra alone.", "Only a few kinds of bond are examined in naming a mode's motion, so it may also stretch others.", "The lines are at their harmonic, transverse frequencies. Stability away from Γ wasn't calculated. Intensities are areas, averaged over directions and for a mole of the formula as it's written. A relative one has the largest as 100, and is null where symmetry forbids the line. Only the main shares of the kinetic energy are given.", "The values leave out spin–orbit coupling.", "The remaining notes are on the crystal's structure and ground state.", "The gap in r²SCAN is typically 20 to 30% too narrow, by our tests."], "values": {"infrared_active_lines": 30, "strongest_line_cm-1": 806, "its_intensity_km_per_mol": 789, "total_intensity_km_per_mol": 5864, "highest_polar_longitudinal_frequency_cm-1": 939, "lines": [{"frequency_cm-1": 43, "symmetry": "Ag", "relative_intensity": null, "raman_active": true, "kinetic_energy": "Hg 83%"}, {"frequency_cm-1": 53, "symmetry": "Au", "relative_intensity": 2, "raman_active": false, "kinetic_energy": "Hg 53%, Sr 24%"}, {"frequency_cm-1": 60, "symmetry": "Ag", "relative_intensity": null, "raman_active": true, "kinetic_energy": "Hg 60%, Sr 15%"}, {"frequency_cm-1": 71, "symmetry": "Au", "relative_intensity": 2, "raman_active": false, "kinetic_energy": "Sr 48%, Hg 30%, O 17%"}, {"frequency_cm-1": 71, "symmetry": "Ag", "relative_intensity": null, "raman_active": true, "kinetic_energy": "Sr 54%, Hg 29%, O 16%"}, {"frequency_cm-1": 74, "symmetry": "Ag", "relative_intensity": null, "raman_active": true, "kinetic_energy": "Hg 60%, Sr 15%"}, {"frequency_cm-1": 94, "symmetry": "Ag", "relative_intensity": null, "raman_active": true, "kinetic_energy": "As 35%, Sr 30%, O 25%"}, {"frequency_cm-1": 98, "symmetry": "Au", "relative_intensity": 9, "raman_active": false, "kinetic_energy": "O 47%, Hg 29%, As 22%"}, {"frequency_cm-1": 101, "symmetry": "Ag", "relative_intensity": null, "raman_active": true, "kinetic_energy": "O 63%, As 29%"}, {"frequency_cm-1": 103, "symmetry": "Au", "relative_intensity": 13, "raman_active": false, "kinetic_energy": "O 45%, As 26%, Sr 18%"}, {"frequency_cm-1": 113, "symmetry": "Ag", "relative_intensity": null, "raman_active": true, "kinetic_energy": "As 33%, Sr 32%, O 29%"}, {"frequency_cm-1": 122, "symmetry": "Au", "relative_intensity": 18, "raman_active": false, "kinetic_energy": "O 42%, As 29%, Sr 18%"}, {"frequency_cm-1": 124, "symmetry": "Ag", "relative_intensity": null, "raman_active": true, "kinetic_energy": "As 43%, O 31%, Sr 21%", "motion": "shifts As₂O₇ groups"}, {"frequency_cm-1": 133, "symmetry": "Au", "relative_intensity": 5, "raman_active": false, "kinetic_energy": "Hg 35%, Sr 26%, O 23%"}, {"frequency_cm-1": 133, "symmetry": "Ag", "relative_intensity": null, "raman_active": true, "kinetic_energy": "O 41%, As 33%, Sr 17%"}, {"frequency_cm-1": 141, "symmetry": "Ag", "relative_intensity": null, "raman_active": true, "kinetic_energy": "O 66%, As 15%"}, {"frequency_cm-1": 144, "symmetry": "Au", "relative_intensity": 7, "raman_active": false, "kinetic_energy": "O 69%, As 16%"}, {"frequency_cm-1": 148, "symmetry": "Au", "relative_intensity": 7, "raman_active": false, "kinetic_energy": "O 64%, As 18%, Sr 17%"}, {"frequency_cm-1": 155, "symmetry": "Ag", "relative_intensity": null, "raman_active": true, "kinetic_energy": "O 61%, As 20%"}, {"frequency_cm-1": 163, "symmetry": "Ag", "relative_intensity": null, "raman_active": true, "kinetic_energy": "O 47%, Sr 25%, As 19%"}, {"frequency_cm-1": 168, "symmetry": "Au", "relative_intensity": 16, "raman_active": false, "kinetic_energy": "Sr 57%, O 27%, As 16%"}, {"frequency_cm-1": 177, "symmetry": "Ag", "relative_intensity": null, "raman_active": true, "kinetic_energy": "Sr 49%, O 35%"}, {"frequency_cm-1": 178, "symmetry": "Au", "relative_intensity": 3, "raman_active": false, "kinetic_energy": "O 39%, As 34%, Sr 24%"}, {"frequency_cm-1": 193, "symmetry": "Au", "relative_intensity": 7, "raman_active": false, "kinetic_energy": "O 68%, As 29%", "motion": "bends As₂O₇ groups"}, {"frequency_cm-1": 212, "symmetry": "Ag", "relative_intensity": null, "raman_active": true, "kinetic_energy": "O 66%, As 32%", "motion": "bends As₂O₇ groups"}, {"frequency_cm-1": 224, "symmetry": "Ag", "relative_intensity": null, "raman_active": true, "kinetic_energy": "O 83%", "motion": "bends As₂O₇ groups"}, {"frequency_cm-1": 228, "symmetry": "Au", "relative_intensity": 10, "raman_active": false, "kinetic_energy": "O 92%", "motion": "bends As₂O₇ groups"}, {"frequency_cm-1": 254, "symmetry": "Au", "relative_intensity": 0, "raman_active": false, "kinetic_energy": "O 88%", "motion": "bends As₂O₇ groups"}, {"frequency_cm-1": 265, "symmetry": "Ag", "relative_intensity": null, "raman_active": true, "kinetic_energy": "O 82%, As 18%", "motion": "bends As₂O₇ groups"}, {"frequency_cm-1": 270, "symmetry": "Au", "relative_intensity": 4, "raman_active": false, "kinetic_energy": "O 75%, As 24%", "motion": "bends As₂O₇ groups"}, {"frequency_cm-1": 270, "symmetry": "Ag", "relative_intensity": null, "raman_active": true, "kinetic_energy": "O 92%", "motion": "bends As₂O₇ groups"}, {"frequency_cm-1": 314, "symmetry": "Au", "relative_intensity": 10, "raman_active": false, "kinetic_energy": "O 84%", "motion": "bends As₂O₇ groups"}, {"frequency_cm-1": 319, "symmetry": "Ag", "relative_intensity": null, "raman_active": true, "kinetic_energy": "O 81%, As 17%", "motion": "bends As₂O₇ groups"}, {"frequency_cm-1": 320, "symmetry": "Ag", "relative_intensity": null, "raman_active": true, "kinetic_energy": "O 73%, As 26%", "motion": "bends As₂O₇ groups"}, {"frequency_cm-1": 322, "symmetry": "Au", "relative_intensity": 14, "raman_active": false, "kinetic_energy": "O 71%, As 27%", "motion": "bends As₂O₇ groups"}, {"frequency_cm-1": 347, "symmetry": "Ag", "relative_intensity": null, "raman_active": true, "kinetic_energy": "O 81%, As 19%", "motion": "bends As₂O₇ groups"}, {"frequency_cm-1": 351, "symmetry": "Au", "relative_intensity": 35, "raman_active": false, "kinetic_energy": "O 82%, As 18%", "motion": "bends As₂O₇ groups"}, {"frequency_cm-1": 360, "symmetry": "Au", "relative_intensity": 3, "raman_active": false, "kinetic_energy": "O 81%, As 18%", "motion": "bends As₂O₇ groups"}, {"frequency_cm-1": 360, "symmetry": "Ag", "relative_intensity": null, "raman_active": true, "kinetic_energy": "O 80%, As 19%", "motion": "bends As₂O₇ groups"}, {"frequency_cm-1": 365, "symmetry": "Au", "relative_intensity": 15, "raman_active": false, "kinetic_energy": "O 81%, As 18%", "motion": "bends As₂O₇ groups"}, {"frequency_cm-1": 367, "symmetry": "Ag", "relative_intensity": null, "raman_active": true, "kinetic_energy": "O 88%", "motion": "bends As₂O₇ groups"}, {"frequency_cm-1": 381, "symmetry": "Au", "relative_intensity": 56, "raman_active": false, "kinetic_energy": "O 86%", "motion": "bends As₂O₇ groups"}, {"frequency_cm-1": 399, "symmetry": "Ag", "relative_intensity": null, "raman_active": true, "kinetic_energy": "O 87%", "motion": "bends As₂O₇ groups"}, {"frequency_cm-1": 400, "symmetry": "Au", "relative_intensity": 54, "raman_active": false, "kinetic_energy": "O 87%", "motion": "bends As₂O₇ groups"}, {"frequency_cm-1": 409, "symmetry": "Ag", "relative_intensity": null, "raman_active": true, "kinetic_energy": "O 84%", "motion": "bends As₂O₇ groups"}, {"frequency_cm-1": 443, "symmetry": "Au", "relative_intensity": 2, "raman_active": false, "kinetic_energy": "O 87%", "motion": "bends As₂O₇ groups"}, {"frequency_cm-1": 464, "symmetry": "Ag", "relative_intensity": null, "raman_active": true, "kinetic_energy": "O 93%", "motion": "bends As₂O₇ groups"}, {"frequency_cm-1": 506, "symmetry": "Au", "relative_intensity": 23, "raman_active": false, "kinetic_energy": "O 72%, As 28%", "motion": "stretches As–O symmetrically"}, {"frequency_cm-1": 524, "symmetry": "Ag", "relative_intensity": null, "raman_active": true, "kinetic_energy": "O 71%, As 29%", "motion": "stretches As–O symmetrically"}, {"frequency_cm-1": 747, "symmetry": "Ag", "relative_intensity": null, "raman_active": true, "kinetic_energy": "O 89%", "motion": "stretches As–O"}, {"frequency_cm-1": 748, "symmetry": "Au", "relative_intensity": 62, "raman_active": false, "kinetic_energy": "O 86%", "motion": "stretches As–O"}, {"frequency_cm-1": 769, "symmetry": "Ag", "relative_intensity": null, "raman_active": true, "kinetic_energy": "O 80%, As 20%", "motion": "stretches As–O antisymmetrically"}, {"frequency_cm-1": 769, "symmetry": "Au", "relative_intensity": 72, "raman_active": false, "kinetic_energy": "O 85%, As 15%", "motion": "stretches As–O antisymmetrically"}, {"frequency_cm-1": 806, "symmetry": "Au", "relative_intensity": 100, "raman_active": false, "kinetic_energy": "O 79%, As 21%", "motion": "stretches As–O antisymmetrically"}, {"frequency_cm-1": 812, "symmetry": "Ag", "relative_intensity": null, "raman_active": true, "kinetic_energy": "O 79%, As 21%", "motion": "stretches As–O antisymmetrically"}, {"frequency_cm-1": 824, "symmetry": "Ag", "relative_intensity": null, "raman_active": true, "kinetic_energy": "O 89%", "motion": "stretches As–O"}, {"frequency_cm-1": 828, "symmetry": "Au", "relative_intensity": 61, "raman_active": false, "kinetic_energy": "O 89%", "motion": "stretches As–O"}, {"frequency_cm-1": 833, "symmetry": "Au", "relative_intensity": 33, "raman_active": false, "kinetic_energy": "O 91%", "motion": "stretches As–O"}, {"frequency_cm-1": 838, "symmetry": "Ag", "relative_intensity": null, "raman_active": true, "kinetic_energy": "O 91%", "motion": "stretches As–O"}, {"frequency_cm-1": 872, "symmetry": "Au", "relative_intensity": 30, "raman_active": false, "kinetic_energy": "O 86%", "motion": "stretches As–O"}, {"frequency_cm-1": 881, "symmetry": "Ag", "relative_intensity": null, "raman_active": true, "kinetic_energy": "O 83%, As 17%", "motion": "stretches As–O antisymmetrically"}, {"frequency_cm-1": 890, "symmetry": "Ag", "relative_intensity": null, "raman_active": true, "kinetic_energy": "O 86%", "motion": "stretches As–O"}, {"frequency_cm-1": 898, "symmetry": "Au", "relative_intensity": 68, "raman_active": false, "kinetic_energy": "O 83%, As 17%", "motion": "stretches As–O antisymmetrically"}]}, "structure": {"cell": {"a": 5.822, "b": 7.292, "c": 7.545, "alpha": 101.49, "beta": 89.76, "gamma": 98.96}, "sites": [["Sr", "2i", 0.1826, 0.2719, 0.4383], ["Hg", "2i", 0.189, 0.1736, 0.9066], ["As", "2i", 0.2912, 0.6678, 0.8792], ["As", "2i", 0.3152, 0.7755, 0.3174], ["O", "2i", 0.0859, 0.8065, 0.8655], ["O", "2i", 0.1089, 0.9141, 0.3235], ["O", "2i", 0.2192, 0.4488, 0.7621], ["O", "2i", 0.2583, 0.6308, 0.4622], ["O", "2i", 0.2896, 0.6237, 0.1011], ["O", "2i", 0.4107, 0.1085, 0.6588], ["O", "2i", 0.4399, 0.2239, 0.153]], "relaxed_in": "r²SCAN", "starting_structure": "a calculated one from the Materials Project"}, "ground_state": {"method": "r²SCAN", "program": "dft", "energy_above_hull_meV_per_atom": 0, "magnetic_order": "none"}, "notes_on_the_results": {"notes": ["The Born charges, as means over directions and each element's atoms, are 2.70 for Sr, 2.61 for Hg, 3.56 for As and −1.77 for O. A line's dipole needn't follow from the mean Born charges, since their principal values run from −2.95 to −1.11 for O."]}, "run_times": {"this_property": ["r²SCAN DFPT Γ-point phonons, permittivity and Born charges with their ground state (22 atoms, 60 k-points, further k-points of its own for the field's response): 4.5 min on 16 vCPUs (Intel Xeon)."]}}